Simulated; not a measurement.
{"formula": "AgZnInSe3", "space_group": "Cm", "property": "refractive index and optical absorption", "method": {"name": "r²SCAN+rVV10 by independent particles, moved to HSE06's gap, without excitons, local fields, phonons or spin–orbit coupling", "program": "dft", "known_error": "In our tests on 54 crystals with direct gaps over 1.2 eV, it missed the refractive index measured below the gap by 3% on average, while Abbe numbers were about a quarter too high, and absorption near the edge was often only half the measured."}, "notes": ["The onsets share the error of HSE06's gap. In our tests on 80 compounds of Cu or Ag, HSE06 missed the measured gap by 0.35 eV on average, and was usually too narrow.", "The remaining notes are on the crystal's structure and ground state.", "r²SCAN+rVV10 puts Cu's and Ag's filled d levels too high, so such a compound's gap is typically 0.6 to 1.1 eV too narrow, and can close."], "caution": "Some of these results are doubtful; see the notes after them.", "values": {"refractive_index_at_long_wavelengths": 2.68, "electronic_permittivity": 7.16, "refractive_index_at_589_nm": 2.84, "refractive_index_at_589_nm_by_polarisation": {"along b": 2.69, "perpendicular to the bc plane": 2.89, "along c": 2.93}, "birefringence_at_long_wavelengths": 0.034, "birefringence_at_589_nm": 0.247, "abbe_number": null, "onset_of_direct_absorption_at_1_per_μm_eV": 1.06, "onset_above_band_gap_eV": 0.11, "onset_of_direct_absorption_at_10_per_μm_eV": 2.78, "direct_absorption_at_589_nm_per_μm": 6.4, "efficiency_of_an_ideal_solar_cell_0.5_μm_thick_by_direct_absorption_percent": 26.7}, "structure": {"cell": {"a": 13.861, "b": 4.129, "c": 5.99, "beta": 115.62}, "sites": [["Ag", "2a", 0, 0, 0], ["Zn", "2a", 0.3406, 0, 0.347], ["In", "2a", 0.6694, 0, 0.663], ["Se", "2a", 0.1791, 0, 0.9427], ["Se", "2a", 0.4958, 0, 0.2662], ["Se", "2a", 0.8342, 0, 0.5643]], "relaxed_in": "r²SCAN+rVV10", "starting_structure": "a calculated one, made by putting other elements into a structure from the Materials Project or the Crystallography Open Database and relaxing it with the learned potential PET-OMat"}, "ground_state": {"method": "r²SCAN+rVV10", "program": "dft", "energy_above_hull_meV_per_atom": 18, "magnetic_order": "none"}, "notes_on_the_results": {"notes": ["Every transition is moved up by 0.57 eV, which makes the least direct gap 0.96 eV, as in HSE06. That is also its band gap, to within 0.02 eV.", "The transition across r²SCAN+rVV10's least direct gap, at Γ, is allowed: its Kane energy 2|p|²/m is 1.7 eV, as a mean over polarisations.", "Some polarisation reaches 1 per μm at 0.97 eV, and at 1.45 eV all of them do, a spread of 0.49 eV.", "Up to 8 eV, the mean ε₂, smoothed, has peaks of 5.9 at 3.8 eV, 8.9 at 6.2 eV and 8.3 at 7.5 eV.", "Light of 589 nm lies above the direct gap, so the index there is the real part of a complex one, which we haven't tested and which can change fast with the wavelength. The mean index rises by 0.0277 from 656 to 486 nm, for an Abbe number of 66.3, which doesn't count, since the crystal absorbs at or near those wavelengths.", "Sunlight (AM1.5G) offers 50.9 mA/cm² above the band gap of 0.95 eV, of which a film 500 nm thick on a mirror, with no reflection at its front, absorbs 43.9. With only the radiative loss of a perfect absorber with that gap, a film's efficiency would be 26.7%. That is as uncertain as the absorption near the edge.", "The shift exceeds the gap that it corrects, so the strength of the absorption near the edge is uncertain."]}, "run_times": {"this_property": ["HSE06 single point with band energies (6 atoms, 135 k-points, bands at 1 k-point): 2.2 min on 16 vCPUs (Intel Xeon).", "HSE06 single point (6 atoms, 135 k-points): 61 s on 16 vCPUs (AMD EPYC).", "r²SCAN+rVV10 single point with independent-particle optics, 2 runs (6 atoms, 192 k-points): 25 s (1 k-point for the optics, 9 empty bands) and 6.2 min (29 empty bands) on 4 vCPUs (AMD EPYC).", "Together these used 78 vCPU-minutes."]}}